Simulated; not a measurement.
{"formula": "C2H8Br3CdN", "space_group": "P2_1/c", "property": "relaxed structure and formation energy", "method": {"name": "r²SCAN+rVV10", "program": "dft", "known_error": "On molecular and organic crystals with hydrogen in our tests, none with a Hubbard U, it put 14 formation energies 0.1 eV per atom below their measured enthalpies, and made volumes 5% too small, on average. Its competing phases and elements may have used any of our builds. Put on one zero, their energies agreed within 0.13 meV per atom in nine of ten, but about one magnetic run in fifty ended in another state."}, "notes": ["The hull is built from a list of measured and predicted phases of these elements, in the same method. Most of those were relaxed by a learned potential and then loosely by DFT, which in a few left the potential's cell as it was.", "The formation energy leaves out zero-point energy, which matters with so much hydrogen, and in our tests those of compounds rich in N–H bonds lay 0.06 to 0.19 eV per atom below their measured enthalpies.", "An organic compound can lie far above the hull and still keep, since its bonds change only over high barriers.", "The groups are judged by their atoms' distances, and leave out bonds to metals.", "A label such as H1 counts that element's sites, in the structure's order.", "The formation energy is relative to N₂ molecules, H₂ molecules, hcp Cd, graphite and solid Br₂.", "Our list of phases has no other structure of this formula, so none was compared.", "The gap in r²SCAN+rVV10 is typically 20 to 30% too narrow, by our tests."], "structure": {"cell": {"a": 8.781, "b": 13.456, "c": 6.969, "beta": 97.89}, "sites": [["N", "4e", 0.2169, 0.0587, 0.1856], ["H", "4e", 0.1164, 0.0752, 0.0975], ["H", "4e", 0.1714, 0.1547, 0.4078], ["H", "4e", 0.1049, 0.0304, 0.4272], ["H", "4e", 0.2382, 0.5156, 0.6679], ["H", "4e", 0.3054, 0.057, 0.4806], ["H", "4e", 0.3198, 0.1962, 0.1414], ["H", "4e", 0.3517, 0.1016, 0.9713], ["H", "4e", 0.4506, 0.0974, 0.2131], ["Cd", "4e", 0.2127, 0.7442, 0.0268], ["C", "4e", 0.1983, 0.0766, 0.3912], ["C", "4e", 0.3442, 0.1178, 0.1226], ["Br", "4e", 0.0092, 0.1679, 0.7749], ["Br", "4e", 0.2104, 0.5919, 0.288], ["Br", "4e", 0.4192, 0.657, 0.8137]], "relaxed_in": "r²SCAN+rVV10", "before_relaxation": {"source": "a calculated one from the Materials Project", "space_group": "P2_1/c", "cell": {"a": 9.136, "b": 14.024, "c": 7.074, "beta": 97.25}, "sites": [["N", "4e", 0.218, 0.0615, 0.1804], ["H", "4e", 0.127, 0.0855, 0.0902], ["H", "4e", 0.1411, 0.1501, 0.3931], ["H", "4e", 0.1427, 0.0244, 0.4441], ["H", "4e", 0.2222, 0.5117, 0.6624], ["H", "4e", 0.3122, 0.0908, 0.4635], ["H", "4e", 0.3421, 0.183, 0.1233], ["H", "4e", 0.367, 0.0807, 0.9749], ["H", "4e", 0.4483, 0.0833, 0.2195], ["Cd", "4e", 0.2172, 0.7461, 0.0224], ["C", "4e", 0.2017, 0.0832, 0.385], ["C", "4e", 0.3536, 0.1053, 0.1189], ["Br", "4e", 0.0001, 0.1678, 0.7805], ["Br", "4e", 0.2105, 0.5953, 0.2799], ["Br", "4e", 0.4168, 0.6609, 0.8073]]}}, "values": {"formation_energy_eV_per_atom": -0.478, "energy_above_hull_meV_per_atom": 58, "cohesive_energy_eV_per_atom": 3.46, "band_gap_eV": 4.01, "gap_is_direct": true, "least_direct_gap_eV": 4.01, "density_g_per_cm3": 3.24, "volume_Å3_per_atom": 13.59, "magnetic_order": "none", "covalent_groups_of_non_metals_per_formula_unit": {"C2H8N": 1}, "dimensions_of_bonding": 1, "is_polar": false, "nearest_neighbours_Å": {"N–H": 1.03, "H–C": 1.09, "H–Br": 2.59, "Cd–Br": 2.74}, "neighbours": {"N": "2 H at 1.03 Å (107° apart) and 2 C at 1.48 and 1.49 Å (C–N–C 113°)", "H1 and H4": "1 N at 1.03 Å, facing 1 Br at 2.59 to 2.63 Å (N–H···Br 141 to 142°)", "H2, H3, H5, H6, H7 and H8": "1 C at 1.09 Å", "Cd": "6 Br at 2.74 to 2.85 Å [CdBr₆ octahedron, angles 83 to 100°]", "C1 and C2": "3 H at 1.09 Å and 1 N at 1.48 to 1.49 Å", "Br1 and Br3": "1 H at 2.59 to 2.63 Å (bonded to another atom) and 2 Cd at 2.76 to 2.85 Å (Cd–Br–Cd 76 to 77°)", "Br2": "2 Cd at 2.74 and 2.76 Å (79° apart)"}, "shortest_distances_of_other_pairs_Å": {"Cd–Cd": 3.49}, "lowest_mixture_of_other_formulas": [{"formula": "NH4Br", "space_group": "P-43m", "share_of_atoms": 0.4, "formation_energy_eV_per_atom": -0.6, "structure_is_from": "the Materials Project"}, {"formula": "CH4", "space_group": "I-43m", "share_of_atoms": 0.333, "formation_energy_eV_per_atom": -0.258, "structure_is_from": "the Materials Project"}, {"formula": "CdBr2", "space_group": "P6_3mc", "share_of_atoms": 0.2, "formation_energy_eV_per_atom": -1.048, "structure_is_from": "the Materials Project"}, {"formula": "C", "share_of_atoms": 0.067}], "energy_above_that_mixture_meV_per_atom": 58}, "notes_on_the_results": {"notes": ["DFT reaches this structure both by itself and after a learned potential has taken the relaxation's first steps. No distortion of lower symmetry was looked for, except any that an order of spins or orbitals brings, so the crystal may be unstable against one.", "Through its 6 Br, Cd shares faces with 2 Cd. That count leaves out N and C.", "The strongest bonds, judged by their lengths, form chains and separate C₂H₈N groups, and the shortest contact between those is H–H at 2.37 Å. That joins two of one kind of part, and not parts of different kinds. Between atoms other than H it is N–Br at 3.43 Å.", "The relaxed crystal is itself among the listed phases, one from the Materials Project, and the Materials Project or the COD lists a sample in its space group.", "No moments survive from a start with parallel spins.", "The band gap is direct, at Γ."]}, "run_times": {"relaxation_and_ground_state": ["The learned potential PET-MAD, first guess at the structure, which DFT may not use (60 atoms): 27 s on 4 vCPUs (AMD EPYC).", "r²SCAN+rVV10 single point, 2 runs (60 atoms, 12 k-points, spin-polarised): 11 to 15 s each on 16 vCPUs (AMD EPYC).", "r²SCAN+rVV10 relaxation, 4 runs (60 atoms): from 27 s (8 k-points, 8 steps) to 30 s (12 k-points, 9 steps) on 16 vCPUs (AMD EPYC), summing to 1.9 min.", "r²SCAN+rVV10 single point with band energies, 2 runs (60 atoms, 12 k-points): 14 s (bands at 7 k-points) and 31 s (bands at 72 k-points) on 16 vCPUs (AMD EPYC).", "Together these used 51 vCPU-minutes."]}}